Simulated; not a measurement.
{"reaction": "AuMe3(thf) → AuMe3 + THF", "what": "Loss of thf from trimethyl(tetrahydrofuran)gold as a neutral molecule, in the gas", "ligands": {"Me": "methyl", "thf": "tetrahydrofuran"}, "about": "Each species is calculated as one uncharged molecule in vacuum, in its lowest form found, whatever its form in a real solid, liquid or vapour. Molecules are chosen to fill series, and some have never been made.", "series": ["Loss of thf from MMe3(thf) as a neutral molecule, in the gas", "Loss of L from AuMe3L as a neutral molecule, in the gas"], "method": {"program": "The DFT code, in Gaussian basis sets, with all electrons and scalar relativity (X2C).", "structures": "Shapes, conformers and spins were searched with the learned potential OrbMol-v2. The lowest few of each spin were then relaxed in PBE0-D3(BJ), which also gave the harmonic vibrations. That used x2c-TZVPPall on C and H, and the energies' basis on other atoms.", "energies": "Single points on those structures, each with a search for lower electronic states, in x2c-TZVPPall (quadruple zeta from K on) with added diffuse functions, and with no counterpoise correction. Open shells are unrestricted, and so is a singlet where that lowers it. Each species has the spin that is lowest in ωB97M-V, which is the main method. ωB97M(2) is a double hybrid. Its second-order term can fail badly for a partly filled d shell, above all in the first row.", "CCSD(T)": "On restricted Hartree–Fock orbitals, in x2c-TZVPPall, plus MP2's change on going to x2c-QZVPPall with added diffuse functions. Hf to Hg instead have cc-pwCVTZ-PP and cc-pwCVQZ-PP, with core potentials. The valence is correlated, with any shells just under it, and the rest is frozen. It isn't extrapolated to a complete basis.", "thermal_terms": "An ideal gas at 1 bar, of rigid rotors with PBE0-D3(BJ)'s unscaled harmonic vibrations. The entropy of modes under about 100 cm⁻¹ is damped by Grimme's formula. Only one conformer counts, so entropies and free energies of floppy molecules are rough. All the methods share these terms, and the spin–orbit shift.", "charges_and_bond_orders": "Intrinsic charges and spin populations come from the DFT code's own form of intrinsic atomic orbitals, and bond orders are Wiberg–Mayer indices in similar orbitals.", "spin_orbit_coupling": "Its shift is that of self-consistent two-component PBE0, in a triple-zeta basis with spin–orbit core potentials on heavy atoms. A light degenerate radical has its first-order lowering instead, and a free F, Cl or Br atom has its hydride's shift plus that lowering (an atom's from the DFT code's built-in PBE atom)."}, "check_against_measurements": "On 25 measured binding enthalpies of neutral ligands (mostly CO on transition metals, and amines and ethers on group 13), ωB97M-V is off by a mean of 13 kJ/mol (12%), and misses the marks that were set beforehand. Its changes between like molecules are 52% off, and 23 of the 27 clear ones have the right sign. The other methods' mean errors are PBE0-D3(BJ) 14% (a miss), r²SCAN-D4 17% (a miss), ωB97M(2) 27% (a miss), CCSD(T) 9.9% on 18. CCSD(T)'s leaves out 2 cases with a free Cu atom or opposed spins, withheld by a rule made after this check showed that such values can be far off.", "check_of_the_search": "Of 139 random reactions that were searched again, with 2.5 times the effort and other random starts, 0 of 263 species and 2 of 32 saddles came out over 4 kJ/mol lower. The largest fall in a barrier was 41 kJ/mol (13%). The reaction enthalpies moved by a mean of 0.1 kJ/mol (0.04%). That leaves out 1 whose repeat hadn't ended.", "products_less_reactants": {"enthalpy_at_298_K_kJ_per_mol": {"ωB97M-V": 81.9, "PBE0-D3(BJ)": 73.9, "r²SCAN-D4": 80.4, "ωB97M(2)": 87.5, "CCSD(T)": 81.5}, "agreement": "The 5 values agree on its sign. They span 14 kJ/mol, or 17% of ωB97M-V's.", "its_parts_kJ_per_mol": {"ωB97M-V electronic energy": 91.3, "spin–orbit shift": -1.1, "PBE0-D3(BJ) zero-point energy": -8.6, "heating to 298 K": 0.3}, "PBE0-D3(BJ)_entropy_at_298_K_J_per_mol_K": 170, "ωB97M-V_Gibbs_energy_at_1_bar_kJ_per_mol": {"298 K": 31, "500 K": -4, "700 K": -39}, "D3(BJ)_dispersion's_part_of_PBE0's_value_kJ_per_mol": 18.2}, "the_broken_bond_in_PBE0-D3(BJ)": {"ligand": "thf", "distances_Å": {"Au–O": 2.222}, "bond_order": 0.15, "relaxed_force_constant_N_per_m": 90, "ligand's_intrinsic_charge_e": 0.12, "ligand's_Bader_charge_e": 0.11, "electronic_energy_to_part_the_unrelaxed_fragments_kJ_per_mol": 89, "their_relaxation_afterwards_kJ_per_mol": {"the rest": -4, "the ligand": -2}}, "ceilings_on_the_rate": {"method": "A rough ceiling, as no path was searched: the equilibrium constant, times the rate at which the two products would rejoin if every collision of hard spheres 5 Å across did so, and at most kT/h. A barrier to rejoining, a change of spin or the need to line up makes the real rate lower, perhaps by powers of ten. It's the forward rate alone, in the high-pressure limit, so a small molecule at a reactor's pressure can be far slower, and a surface far faster. The rates aren't checked against measurements, and an error of 10 kJ/mol changes one 8-fold at 300 °C. The methods share their entropies, whose error can be tenfold too, and isn't in the spread.", "200 °C": {"log10_of_the_rate_per_s": {"ωB97M-V": 9.7, "PBE0-D3(BJ)": 10.6, "r²SCAN-D4": 9.8, "ωB97M(2)": 9.1, "CCSD(T)": 9.7}, "spread_across_methods_in_powers_of_ten": 1.5, "in_ωB97M-V": {"set_by": "the products' parting", "ΔH_kJ_per_mol": 80, "log10_of_the_prefactor_of_exp(−ΔH/RT)_per_s": 18.5}}, "300 °C": {"log10_of_the_rate_per_s": {"ωB97M-V": 11.2, "PBE0-D3(BJ)": 12.0, "r²SCAN-D4": 11.4, "ωB97M(2)": 10.7, "CCSD(T)": 11.3}, "spread_across_methods_in_powers_of_ten": 1.2, "in_ωB97M-V": {"set_by": "the products' parting", "ΔH_kJ_per_mol": 78, "log10_of_the_prefactor_of_exp(−ΔH/RT)_per_s": 18.4}}, "400 °C": {"log10_of_the_rate_per_s": {"ωB97M-V": 12.3, "PBE0-D3(BJ)": 12.9, "r²SCAN-D4": 12.4, "ωB97M(2)": 11.9, "CCSD(T)": 12.3}, "spread_across_methods_in_powers_of_ten": 1.1, "in_ωB97M-V": {"set_by": "the products' parting", "ΔH_kJ_per_mol": 77, "log10_of_the_prefactor_of_exp(−ΔH/RT)_per_s": 18.3}}}, "species": [{"species": "AuMe3(thf)", "name": "trimethyl(tetrahydrofuran)gold", "formula": "C7H17AuO", "spin": "singlet", "spins_tried": ["singlet", "triplet"], "starts_relaxed": {"by the learned potential": 46, "by DFT, until clearly higher": 6}, "in_PBE0-D3(BJ)": {"bonds_to_the_centre": [{"ligand": "Me", "count": 1, "distances_Å": {"Au–C": 2.007}, "bond_order": 0.79, "relaxed_force_constant_N_per_m": 284, "ligand's_intrinsic_charge_e": -0.15}, {"ligand": "Me", "count": 1, "distances_Å": {"Au–C": 2.09}, "bond_order": 0.5, "relaxed_force_constant_N_per_m": 218, "ligand's_intrinsic_charge_e": -0.45}, {"ligand": "Me", "count": 1, "distances_Å": {"Au–C": 2.102}, "bond_order": 0.48, "relaxed_force_constant_N_per_m": 209, "ligand's_intrinsic_charge_e": -0.48}, {"ligand": "thf", "count": 1, "distances_Å": {"Au–O": 2.222}, "bond_order": 0.15, "relaxed_force_constant_N_per_m": 90, "ligand's_intrinsic_charge_e": 0.12}], "angles_degrees": {"C–Au–C": [89, 91, 180], "C–Au–O": [90, 179]}, "centre's_charge_e": {"intrinsic": 0.96, "Bader": 0.51}, "dipole_moment_D": 4.44, "highest_filled_level_eV": -5.94, "orbital_gap_eV": 5.53, "zero_point_energy_kJ_per_mol": 598.2, "entropy_at_298_K_J_per_mol_K": 500, "strongest_harmonic_infrared_bands_[cm⁻¹,km/mol]": [[508, 71], [916, 118], [1096, 72], [3013, 70], [3060, 57]], "atoms_Å": "Au 0.000 0.000 0.000; C 1.063 1.463 -0.870; H 1.611 1.049 -1.714; H 1.744 1.908 -0.147; H 0.355 2.211 -1.228; C -0.568 -0.678 -1.894; H -1.547 -1.162 -1.833; H 0.152 -1.419 -2.255; H -0.622 0.122 -2.634; C 0.587 0.676 1.901; H 0.450 1.755 2.002; H 1.647 0.465 2.073; H 0.020 0.194 2.706; C -1.426 -3.328 2.513; C -2.237 -2.125 2.982; C -2.330 -1.277 1.726; O -1.184 -1.635 0.928; C -0.436 -2.678 1.573; H -2.059 -4.035 1.973; H -0.934 -3.858 3.329; H -1.695 -1.587 3.762; H -3.219 -2.391 3.372; H -2.294 -0.206 1.923; H -3.219 -1.504 1.134; H -0.055 -3.334 0.790; H 0.403 -2.232 2.113"}}, {"species": "AuMe3", "name": "trimethylgold", "formula": "C3H9Au", "spin": "singlet", "spins_tried": ["singlet", "triplet"], "starts_relaxed": {"by the learned potential": 22, "by DFT, until clearly higher": 2}, "in_PBE0-D3(BJ)": {"bonds_to_the_centre": [{"ligand": "Me", "count": 2, "distances_Å": {"Au–C": 2.084}, "bond_order": 0.49, "relaxed_force_constant_N_per_m": 219, "ligand's_intrinsic_charge_e": -0.46}, {"ligand": "Me", "count": 1, "distances_Å": {"Au–C": 2.013}, "bond_order": 0.89, "relaxed_force_constant_N_per_m": 255, "ligand's_intrinsic_charge_e": 0.02}], "angles_degrees": {"C–Au–C": [90, 94, 176]}, "centre's_charge_e": {"intrinsic": 0.9, "Bader": 0.42}, "dipole_moment_D": 0.74, "highest_filled_level_eV": -6.49, "orbital_gap_eV": 3.96, "zero_point_energy_kJ_per_mol": 282.2, "entropy_at_298_K_J_per_mol_K": 374, "strongest_harmonic_infrared_bands_[cm⁻¹,km/mol]": [[505, 136], [3008, 46], [3087, 36], [3092, 36], [3118, 40]], "atoms_Å": "Au 0.000 0.000 0.000; C -0.907 1.196 1.446; H -0.396 1.160 2.411; H -0.978 2.241 1.136; H -1.928 0.822 1.597; C 1.737 0.982 0.265; H 1.510 2.037 0.142; H 2.047 0.755 1.282; H 2.440 0.614 -0.476; C 0.785 -1.257 -1.460; H 1.640 -1.835 -1.098; H 1.098 -0.709 -2.353; H 0.007 -1.970 -1.762"}}, {"species": "THF", "name": "tetrahydrofuran", "formula": "C4H8O", "smiles": "C1CCOC1", "spin": "singlet"}], "run_times": ["search over shapes, conformers and spins, with the learned potential OrbMol-v2, 3 runs (13 to 26 atoms): 16 to 298 s each on 4 vCPUs (AMD EPYC).", "PBE0-D3(BJ) relaxations and vibrations, in the DFT code (26 atoms): 532 s on 16 vCPUs (AMD EPYC).", "single points in four functionals, with PBE0's charges and bond orders, in the DFT code (26 atoms): 187 s on 16 vCPUs (AMD EPYC).", "PBE0-D3(BJ) relaxations and vibrations, in the DFT code (13 atoms): 143 s on 8 vCPUs (AMD EPYC).", "single points in four functionals, with PBE0's charges and bond orders, in the DFT code (13 atoms): 111 s on 8 vCPUs (AMD EPYC).", "PBE0-D3(BJ) relaxations and vibrations, in the DFT code (13 atoms): 22 s on 4 vCPUs (AMD EPYC).", "single points in four functionals, with PBE0's charges and bond orders, in the DFT code (13 atoms): 46 s on 4 vCPUs (AMD EPYC).", "PBE0 single points without and with spin–orbit coupling, in the DFT code (26 atoms): 24 s on 8 vCPUs (AMD EPYC).", "CCSD(T) in a triple-zeta basis, and MP2 in a quadruple-zeta one, in the DFT code (26 atoms): 38 s on one H200.", "PBE0 single points without and with spin–orbit coupling, in the DFT code, 2 runs (13 atoms): 5 to 10 s each on 4 vCPUs (AMD EPYC).", "CCSD(T) in a triple-zeta basis, and MP2 in a quadruple-zeta one, in the DFT code, 2 runs (13 atoms): 18 to 94 s each on 16 vCPUs (AMD EPYC).", "PBE0-D3(BJ) single points of the two unrelaxed fragments, in the DFT code (13 atoms): 14 s on 8 vCPUs (AMD EPYC)."]}